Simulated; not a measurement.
{"what": "The passage of one Zr atom through monolayer h-BN with a Stone–Wales defect.", "series": ["Metals through monolayer h-BN with a Stone–Wales defect (the metal changes)", "Zr through openings in monolayer h-BN (the opening changes)", "Zr through sheets with a Stone–Wales defect (the sheet changes)"], "method": "Plane-wave PAW DFT in our DFT code, with a smooth cutoff about 510 eV, Gaussian smearing of 0.01 eV, a dipole correction and a search for lower electronic states at each minimum and top. Structures, and every value that names no other method, are from r²SCAN+rVV10 on Γ alone, at its own lattice constant. The values of HSE06+rVV10, rev-vdW-DF2, RPBE are single points at those structures, and not their own minima or saddles. HSE06's rVV10 has our DFT code's own fitted damping. RPBE has no dispersion. VASP 6.6.1 repeated r²SCAN+rVV10's single points with its own PAW datasets, at 600 eV. The periodic cell is neutral, with one guest, and the sheet free-standing, with no substrate, metal film or field. Energies are static, with no zero-point or thermal terms, and with collinear spin and no spin–orbit coupling.", "search": "The learned potential PET-MAD-S 1.6 proposed the structures: it dropped the atom on up to ten spots of each face (or of one, where they're alike) and put it at 16 random places in the sheet, all within 2.5 Å of the defect's middle, and relaxed 15 ways through, of which 3 had their minima relaxed in DFT. The minima and tops given here were then relaxed in r²SCAN+rVV10, with every atom free and the cell fixed, the tops by a climbing elastic band. The atom was also dropped into the widest channel in r²SCAN+rVV10 itself. The path is the lowest over all those hops, which may be joined through copies by symmetry. Hops that looked far lower than the highest weren't climbed. No path was tried on which the atom stays behind in place of one of the sheet's, so a lower route may exist.", "lab_check": "The barriers are unchecked, as we found no measured one for a metal's passage through a known opening. Against related measurements, mostly on supported sheets or bulk crystals, r²SCAN+rVV10 missed two of our marks. Taking a top under the free atom's energy plus 0.3 eV as passable, it gave 4 of 5 reported outcomes (3 of them inferred with DFT's help), but not the only one that was blocked, Au at bilayer silica. For K on graphene it gave a binding 46% (0.46 eV) stronger, and a height just over 7% lower, than those on graphite, against marks of 25% and 7%. It met our marks on 6 bond lengths in graphene's holes (1.2% off on average; 4 are EXAFS fits of N-doped carbon powders) and on adatoms' sites and magnetism (5 of 6 right, but not Co's site).", "known_errors": "The search can miss a lower path or minimum. A second one, with other random starts and twice the effort, moved 5 of 58 random cases' barriers by over 0.1 eV: one down by 0.4 eV (53%), and four up by 8 to 14%. Another learned potential led DFT to a barrier over 0.1 eV lower in 2 of 27 (by 4 to 5%), and to such a deeper minimum in 1 of 28 (by 7% of its binding). Cells about twice as large moved 10 barriers by 0.05 eV on average (1.5% of their mean, but 45% of the smallest), and their binding energies by up to 7%, though the cases that depend most on the k-mesh weren't among them. In 4 cases VASP, on the same structures, differed by up to 0.02 eV in the barrier (at most 8%) and up to 0.13 eV in the binding energy (29% of that one).", "definitions": "A minimum counts if the guest has pulled none of the sheet's atoms from its place and lies within 3.3 Å of the defect's axis, or else only where no other was found. A landing is the lowest such one that an atom dropped from that side relaxed into, which can lie within the sheet, or at which the proposed paths stopped at over 0.5 Å from the middle on that side, if the way from there has the same top. A barrier is the path's top over that landing, so it leaves out the energy to get away again afterwards. The binding energy is the free atom's and the empty sheet's, less that of the deepest minimum that counts, which needn't lie on the path. A height is over the sheet's middle plane, as that lies about the atom. The solid metal is hcp Zr.", "empty_sheet": {"cell": "B36N36", "unstrained_lattice_constant_A": 2.499, "faces_are_alike": false, "widest_straight_channel_radius_to_the_nuclei_A": 1.52, "buckling_A": 1.64, "cell_moment_muB": {"r²SCAN+rVV10": 0.0, "HSE06+rVV10": 0.0, "rev-vdW-DF2": 0.0, "RPBE": 0.0, "r²SCAN+rVV10 in VASP": 0.0}, "highest_filled_and_lowest_empty_level_from_the_upper_vacuum_eV": {"r²SCAN+rVV10": [-5.66, -1.74], "HSE06+rVV10": [-6.22, -1.52]}, "about": "This is the lowest form that was found from starts near the plain cut. One whose atoms have hopped to other sites could be lower.", "largest_move_as_the_opening_relaxed_A": 0.89}, "free_atom_moment_muB": {"r²SCAN+rVV10": 4.0, "HSE06+rVV10": 4.0, "rev-vdW-DF2": 2.0, "RPBE": 2.0, "r²SCAN+rVV10 in VASP": 4.0}, "outcome": "In the atom's deepest minimum the rotated bond has turned back, so the defect is gone, which gains the sheet alone 7.2 eV in r²SCAN+rVV10. The lowest path that was found goes by way of that healed sheet, so its top is no barrier for passing through the defect, and neither that nor a binding energy is given.", "landing_from_above": {"height_A": 1.84, "nearest_neighbours_A": {"N": [2.31, 2.37, 2.49], "B": [2.32, 2.46, 2.52]}, "guest_hirshfeld_moment_muB": 1.7, "guest_bader_charge_e": 0.92, "largest_move_of_a_sheet_atom_A": 0.37, "cell_moment_muB": {"r²SCAN+rVV10": 2.0, "HSE06+rVV10": 2.0, "rev-vdW-DF2": 2.0, "RPBE": 2.0, "r²SCAN+rVV10 in VASP": 2.0}, "highest_filled_and_lowest_empty_level_from_the_upper_vacuum_eV": {"r²SCAN+rVV10": [-3.49, -2.54], "HSE06+rVV10": [-3.75, -2.31]}}, "landing_from_below": {"height_A": -1.84, "nearest_neighbours_A": {"N": [2.31, 2.37, 2.49], "B": [2.32, 2.46, 2.52]}, "guest_hirshfeld_moment_muB": 1.7, "guest_bader_charge_e": 0.92, "largest_move_of_a_sheet_atom_A": 1.56, "cell_moment_muB": {"r²SCAN+rVV10": 2.0, "HSE06+rVV10": 2.0, "rev-vdW-DF2": 2.0, "RPBE": 2.0, "r²SCAN+rVV10 in VASP": 2.0}, "highest_filled_and_lowest_empty_level_from_the_upper_vacuum_eV": {"r²SCAN+rVV10": [-3.78, -2.83], "HSE06+rVV10": [-4.03, -2.59]}}, "deepest_minimum": {"height_A": -2.16, "nearest_neighbours_A": {"N": [2.58, 2.58, 2.58], "B": [2.6, 2.6, 2.6]}, "guest_hirshfeld_moment_muB": 3.11, "guest_bader_charge_e": 0.41, "sheet_bonds_opened": ["B–B from 1.69 to 2.51 Å", "N–N from 1.45 to 2.50 Å"], "sheet_bonds_made": ["B–N from 2.47 to 1.46 Å", "B–N from 2.64 to 1.46 Å"], "largest_move_of_a_sheet_atom_A": 1.06, "cell_moment_muB": {"r²SCAN+rVV10": 4.0, "HSE06+rVV10": 4.0, "rev-vdW-DF2": 4.0, "RPBE": 4.0, "r²SCAN+rVV10 in VASP": 4.0}, "highest_filled_and_lowest_empty_level_from_the_upper_vacuum_eV": {"r²SCAN+rVV10": [-2.66, -1.53], "HSE06+rVV10": [-2.93, -1.49]}}, "top_of_the_path": {"height_A": 1.68, "nearest_neighbours_A": {"N": [2.21, 2.28, 2.36], "B": [2.23, 2.39, 2.48]}, "guest_hirshfeld_moment_muB": 0.14, "guest_bader_charge_e": 1.19, "largest_move_of_a_sheet_atom_A": 0.99, "cell_moment_muB": {"r²SCAN+rVV10": 0.0, "HSE06+rVV10": 0.0, "rev-vdW-DF2": 0.0, "RPBE": 0.0, "r²SCAN+rVV10 in VASP": 0.0}, "highest_filled_and_lowest_empty_level_from_the_upper_vacuum_eV": {"r²SCAN+rVV10": [-3.42, -2.39], "HSE06+rVV10": [-3.57, -2.23]}, "energy_of_bending_the_sheet_alone_eV": 2.37}, "path": {"about": "From above to below, in r²SCAN+rVV10. Energies count from the landing from above, and the images' include the smearing's entropy.", "steps": [{"minimum_eV": 0.0, "height_A": 1.84, "nearest_neighbours_A": {"N": [2.31, 2.37, 2.49], "B": [2.32, 2.46, 2.52]}}, {"hop": "climbed", "top_eV": 0.24, "images_height_A": [1.84, 1.85, 1.86, 1.68, 1.35, 1.14, 1.01], "images_eV": [0.0, 0.09, 0.12, 0.24, -2.24, -3.2, -3.37], "images_cell_moment_muB": [2.0, 2.0, 2.0, 0.0, 0.0, 0.0, 0.0]}, {"minimum_eV": -3.37, "height_A": 1.01, "nearest_neighbours_A": {"N": [2.06, 2.1, 2.26, 2.62], "B": [2.36, 2.44, 2.44, 2.69]}}, {"hop": "climbed", "top_eV": -2.19, "images_height_A": [1.01, 0.82, -0.08, -0.9, -1.24, -1.43], "images_eV": [-3.37, -3.18, -2.18, -2.9, -2.75, -3.81], "images_cell_moment_muB": [0, 0, 0, 0, 0, 0], "its_dips_relaxed": [{"minimum_eV": -3.08, "height_A": -0.99, "nearest_neighbours_A": {"N": [1.99, 2.02, 2.2], "B": [2.42]}}]}, {"minimum_eV": -3.81, "height_A": -1.43, "nearest_neighbours_A": {"N": [2.05, 2.06, 2.11], "B": [2.19, 2.78]}}, {"hop": "not climbed, as it looked far lower than the highest"}, {"minimum_eV": -6.22, "height_A": -2.16, "nearest_neighbours_A": {"N": [2.58, 2.58, 2.58], "B": [2.6, 2.6, 2.6]}}, {"hop": "climbed", "top_eV": 0.24, "images_height_A": [-2.16, -1.9, -1.75, -1.23, -1.03, -1.2, -1.68, -1.84, -1.84], "images_eV": [-6.22, -4.89, -1.6, -2.92, -3.37, -2.97, 0.24, 0.08, 0.0], "images_cell_moment_muB": [4.0, 2.0, 0.0, 0.0, 0.0, 0.0, 0.0, 2.0, 2.0], "its_dips_relaxed": [{"minimum_eV": -3.37, "height_A": -1.02, "nearest_neighbours_A": {"N": [2.06, 2.1, 2.26, 2.62], "B": [2.37, 2.43, 2.44, 2.69, 2.79]}}]}, {"minimum_eV": 0.0, "height_A": -1.84, "nearest_neighbours_A": {"N": [2.31, 2.37, 2.49], "B": [2.32, 2.46, 2.52]}}], "crosses_this_far_from_the_axis_A": 0.4, "higher_paths_tops_eV": [0.89, 1.14, 1.53]}, "structures": {"about": "Cartesian positions in Å, from r²SCAN+rVV10, of the guest and of 24 of the sheet's atoms about its way.", "cell": [[14.996, 0.0, 0.0], [-7.498, 12.987, 0.0], [0.0, 0.0, 14.0]], "empty": ["B -0.38 -0.44 -0.41", "N 0.29 0.62 0.12", "B -1.72 2.45 0.18", "N -0.36 1.90 0.38", "N -1.79 3.93 0.28", "B 1.82 -3.98 -0.34", "B 0.43 -1.92 -0.59", "N 1.75 -2.51 -0.36", "B 1.76 0.66 0.34", "N 2.94 -0.26 0.14", "B 0.75 2.72 0.72", "N 1.98 1.99 0.79", "N 0.67 4.13 0.76", "B 2.96 -1.73 -0.09", "B 4.28 0.40 0.23", "B 3.22 2.64 0.67", "N -4.33 -0.40 -0.32", "N -3.21 -2.63 -0.62", "B -3.01 0.27 -0.32", "N -1.82 -0.55 -0.58", "N -2.97 1.72 -0.06", "B -0.67 -4.13 -0.63", "B -1.95 -1.98 -0.74", "N -0.71 -2.74 -0.86"], "landing_from_above": ["Zr -0.67 -1.28 1.34", "B -0.27 -0.37 -0.76", "N 0.25 0.54 0.25", "B -1.72 2.44 0.19", "N -0.38 1.86 0.43", "N -1.80 3.92 0.27", "B 1.83 -3.96 -0.33", "B 0.46 -1.83 -0.77", "N 1.77 -2.49 -0.41", "B 1.76 0.62 0.39", "N 2.95 -0.27 0.15", "B 0.74 2.70 0.69", "N 1.97 1.97 0.76", "N 0.67 4.11 0.70", "B 2.98 -1.73 -0.12", "B 4.29 0.40 0.22", "B 3.22 2.63 0.63", "N -4.32 -0.40 -0.33", "N -3.23 -2.64 -0.62", "B -3.01 0.27 -0.33", "N -1.80 -0.54 -0.62", "N -2.98 1.71 -0.07", "B -0.67 -4.10 -0.49", "B -1.97 -1.98 -0.70", "N -0.72 -2.70 -0.70"], "landing_from_below": ["Zr -0.67 -1.28 -1.34", "B -0.27 -0.37 0.76", "N 0.25 0.54 -0.25", "B -1.72 2.44 -0.19", "N -0.38 1.86 -0.43", "N -1.80 3.92 -0.27", "B 1.83 -3.96 0.33", "B 0.47 -1.83 0.77", "N 1.77 -2.49 0.41", "B 1.76 0.62 -0.39", "N 2.95 -0.27 -0.15", "B 0.74 2.70 -0.69", "N 1.97 1.97 -0.76", "N 0.67 4.11 -0.70", "B 2.98 -1.73 0.12", "B 4.29 0.40 -0.22", "B 3.22 2.63 -0.63", "N -4.32 -0.40 0.33", "N -3.23 -2.64 0.62", "B -3.01 0.27 0.33", "N -1.79 -0.54 0.62", "N -2.98 1.71 0.07", "B -0.67 -4.10 0.49", "B -1.97 -1.98 0.70", "N -0.72 -2.70 0.70"], "deepest_minimum": ["Zr 0.63 1.08 -2.18", "B -0.65 0.35 -0.04", "N 0.62 -0.36 -0.05", "B -1.89 2.53 -0.03", "N -0.63 1.80 -0.05", "N -1.88 3.97 -0.01", "B 1.88 -3.97 -0.01", "B 0.62 -1.82 -0.03", "N 1.88 -2.53 -0.01", "B 1.90 0.35 -0.04", "N 3.14 -0.37 0.03", "B 0.62 2.55 -0.04", "N 1.88 1.80 -0.05", "N 0.62 3.98 0.03", "B 3.13 -1.81 0.02", "B 4.38 0.36 0.02", "B 3.14 2.53 -0.03", "N -4.38 -0.36 0.02", "N -3.13 -2.53 0.02", "B -3.13 0.36 0.02", "N -1.89 -0.37 0.03", "N -3.13 1.80 -0.01", "B -0.63 -3.97 -0.01", "B -1.88 -1.81 0.02", "N -0.63 -2.53 -0.01"], "top_of_the_path": ["Zr -0.24 -0.10 1.17", "B -0.35 -0.49 -1.02", "N 0.39 0.73 -0.85", "B -1.78 2.48 -0.11", "N -0.44 1.82 0.10", "N -1.82 3.93 0.02", "B 1.84 -3.95 -0.16", "B 0.46 -1.85 -0.43", "N 1.79 -2.51 -0.37", "B 1.75 0.53 0.00", "N 3.01 -0.28 -0.27", "B 0.72 2.63 0.46", "N 1.93 1.89 0.55", "N 0.64 4.04 0.51", "B 3.03 -1.75 -0.34", "B 4.30 0.39 -0.11", "B 3.17 2.56 0.45", "N -4.33 -0.39 -0.26", "N -3.18 -2.58 0.08", "B -3.04 0.29 -0.39", "N -1.81 -0.54 -0.53", "N -3.02 1.75 -0.32", "B -0.64 -4.04 0.19", "B -1.94 -1.93 -0.10", "N -0.69 -2.61 0.09"]}, "run_times": ["relaxation with r²SCAN+rVV10 in our DFT code (2 atoms): 4 s on 8 vCPUs (AMD EPYC).", "starting structures, relaxed by the learned potential PET-MAD-S 1.6 (72 atoms): 128 s on 4 vCPUs (AMD EPYC).", "r²SCAN+rVV10 relaxations in our DFT code, with searches for lower electronic states, 41 runs (72 to 73 atoms): 30 to 815 s each on 16 vCPUs (AMD EPYC, AMD EPYC 9755, Intel Xeon).", "a search for resting places and paths, by the learned potential PET-MAD-S 1.6 (73 atoms): 3,263 s on 8 vCPUs (Intel Xeon).", "r²SCAN+rVV10 climbing elastic band in our DFT code, with a search for lower electronic states at its top, 12 runs (73 atoms): 688 to 5,563 s each on 16 vCPUs (AMD EPYC, AMD EPYC 9755, Intel Xeon, Intel Xeon 6975P-C).", "single points in our DFT code, with searches for lower electronic states, by r²SCAN+rVV10, rev-vdW-DF2, RPBE, 6 runs (1 to 73 atoms): 46 to 463 s each on 16 vCPUs (AMD EPYC, AMD EPYC 9755, Intel Xeon).", "HSE06+rVV10 single point in our DFT code, started from r²SCAN+rVV10's, with searches for lower electronic states, 4 runs (73 atoms): 27 to 29 s each on one H100.", "single points in our DFT code, with searches for lower electronic states, by r²SCAN+rVV10 (72 atoms): 92 s on 16 vCPUs (Intel Xeon).", "HSE06+rVV10 single point in our DFT code, started from r²SCAN+rVV10's, with searches for lower electronic states, 2 runs (1 to 72 atoms): 19 to 25 s each on one H200.", "r²SCAN+rVV10 single points of the free atom in our DFT code, from 2 starts of its spin, with searches for lower electronic states (1 atoms): 140 s on 8 vCPUs (AMD EPYC).", "rev-vdW-DF2 single points of the free atom in our DFT code, from 2 starts of its spin, with searches for lower electronic states (1 atoms): 121 s on 8 vCPUs (AMD EPYC).", "RPBE single points of the free atom in our DFT code, from 2 starts of its spin, with searches for lower electronic states (1 atoms): 100 s on 8 vCPUs (AMD EPYC).", "HSE06+rVV10 single points of the free atom in our DFT code, from 2 starts of its spin, with searches for lower electronic states (1 atoms): 246 s on 8 vCPUs (AMD EPYC).", "r²SCAN+rVV10 relaxation of the solid metal in our DFT code (2 atoms): 12 s on 8 vCPUs (AMD EPYC)."]}